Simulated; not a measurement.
{"material": "amorphous SiO₂/largely crystalline HfO₂ with an oxide layer of 50% Tm and 50% Y", "family": "dipole layers between amorphous silica and largely crystalline hafnia", "design": {"dopant": "Y", "codopant": "Tm", "share": 50}, "added_cations_1e14_per_cm2": {"Tm": 3.63, "Y": 3.63}, "method": "Learned potentials made this structure. NEP89 quenched the two films, and PET-MAD relaxed them, and then, with every mass set to 25 u, melted the middle of the stack at 5000 K, held it at 3200 K for 4.5 ps, cooled it to 1400 K in 9 ps and then to 100 K, and relaxed it. r²SCAN in our DFT code at 500 eV (PAW, Γ point, dipole correction) then relaxed it for up to 12 steps, towards 0.12 eV/Å. Atoms tagged 0 stayed where the potentials put them, and those tagged 2 moved as one body. The undoped stacks' and crystalline oxides' values were calculated beforehand in our DFT code, with the same PAW files. A threshold shift is the vacuum step of a blank, which is the same stack with a layer of HfO₂, less this stack's. The learned potential is poor for open 4f shells, so it melted Lu in place of Tm, and only the DFT relaxation tells the two apart. There Tm is trivalent, with its 4f electrons held in the core, so their levels are left out of the gap.", "check_against_measurements": "This method missed its check: for six elements, differences between mean shifts were 0.32 V off, where 0.25 was allowed and predicting no change gives 0.44. That supports a large change's direction, and not its size. The other quantities are unchecked. No measured shift was compared for Tm. Measured with Y alone, in other stacks: −0.14 V for 0.1 nm of its oxide, and −0.22 V for 0.7 nm (Zheng et al., IEEE Transactions on Electron Devices, 2022).", "limits": "There is no silicon channel, gate metal or fixed charge, and the layer was put at the interface by hand. The potentials have no explicit long-range electrostatics. PET-MAD's energies favour large dipoles more than r²SCAN's do, so it probably exaggerates differences between layers. The slab's free faces can set its gap. The melt's height is fixed by an assumed volume for each oxide, which the added thickness mostly repeats.", "note": "This is one small glass. Its step scatters from glass to glass by 0.6 to 1.2 V, depending on the layer, so only the mean of many is a prediction. A state's shares are as our DFT code divides it among the atoms, and another division would give other shares.", "caution": "Some of these results are doubtful; see the notes after them.", "zero_of_the_shifts": "The blank only adds HfO₂ to HfO₂, which should shift nothing, yet its vacuum step lies 0.26 ± 0.05 V from that of the stack with no layer, for an unknown cause. So the zero of these shifts is unsure by about that much, and those from the blank were mostly more negative than the measured ones.", "threshold_shift_of_all_cells_V": {"mean": -0.305, "standard_error": 0.077, "cells": 127, "mean_from_the_stack_with_no_layer": -0.043}, "r2SCAN": {"vacuum_step_hafnia_less_silica_eV": 0.171, "slab_gap_eV": 3.652, "highest_filled_state_shares": {"O": 0.95, "Si": 0.0, "Hf": 0.05, "Y": 0.0, "Tm": 0.0}, "lowest_empty_state_shares": {"O": 0.64, "Si": 0.1, "Hf": 0.13, "Y": 0.08, "Tm": 0.05}, "threshold_shift_V": -1.122, "largest_force_left_eV_per_angstrom": 0.338, "dopants": {"Tm": {"effective_coordination_number": 5.68, "oxygen_bond_angstrom": 2.232, "share_of_its_oxygens_on_Si": 0.16, "share_of_its_oxygens_on_Hf": 0.79}, "Y": {"effective_coordination_number": 5.35, "oxygen_bond_angstrom": 2.29, "share_of_its_oxygens_on_Si": 0.27, "share_of_its_oxygens_on_Hf": 0.82}}, "Si_O_Si_bridges": 43, "oxygens_on_one_Si": 10, "O_O_bonds": 0}, "structure_from_the_learned_potentials": {"cell_angstrom": [10.5, 10.5, 29.0], "elements": "O O O O Si O O Si O O O Si O O Si O O Si O O O O O O O O O O Si O Si O Si O O Si O Si O O O O Si O Si O O Si O O Si Si Si O O Si O O O O O Si Si O Si Si O Si Si Si O O O O O O O O O O Hf Hf Hf Hf Hf O Hf O O Hf Hf O O O O O O O O Hf O O O Hf Hf O Hf O O Hf Hf O Hf O O Hf O O O O O O Hf O O Hf Hf Hf O O Hf Hf Hf O Hf O O O O O O O O O O Y Tm O O Tm O Y Y O Tm O O O O O Tm O O Y", "tags": "01000010101100001000110010110110011101110110101010101000111111100011011021212121222121112212122222112212122111122221211112211211211122221111122111111111111111111111", "positions_angstrom": [[1.927, 1.31, 7.634], [7.384, 9.367, 12.769], [3.949, 4.829, 5.863], [0.362, 1.265, 5.514], [1.901, 1.433, 6.002], [4.692, 8.739, 5.379], [5.071, 7.174, 14.293], [2.369, 4.428, 5.993], [1.809, 2.039, 16.262], [0.579, 6.617, 7.437], [0.375, 6.256, 12.017], [3.637, 6.761, 13.727], [9.398, 4.539, 7.214], [5.057, 4.369, 8.064], [8.849, 8.543, 6.059], [2.846, 0.21, 5.487], [1.049, 9.091, 12.041], [0.757, 1.27, 8.751], [10.086, 7.746, 5.338], [2.122, 8.178, 5.858], [9.468, 0.221, 11.757], [6.866, 6.442, 12.22], [7.41, 8.107, 5.426], [7.438, 3.297, 8.44], [5.297, 2.51, 9.924], [5.612, 6.641, 6.673], [4.414, 8.384, 9.836], [2.147, 6.94, 10.173], [5.364, 5.053, 6.633], [0.681, 3.616, 12.256], [3.797, 3.667, 12.922], [6.166, 9.104, 7.497], [8.04, 3.655, 6.962], [3.064, 3.286, 11.497], [0.209, 5.218, 9.568], [8.531, 8.032, 9.234], [9.86, 1.13, 7.946], [0.52, 10.404, 11.349], [4.43, 0.61, 11.632], [1.004, 2.524, 9.792], [2.357, 2.89, 5.44], [8.048, 9.37, 10.022], [6.417, 6.145, 10.697], [6.804, 4.389, 6.152], [1.57, 2.684, 11.308], [1.598, 4.3, 7.449], [1.458, 1.164, 11.964], [5.981, 8.136, 6.19], [7.002, 0.952, 11.258], [1.528, 5.65, 5.238], [5.503, 1.037, 10.55], [9.491, 1.085, 6.359], [6.066, 3.693, 9.186], [8.904, 10.156, 5.907], [3.611, 9.394, 7.685], [0.962, 7.053, 5.92], [5.398, 3.653, 12.862], [9.934, 7.636, 9.973], [7.287, 6.997, 9.581], [0.773, 10.474, 9.744], [6.696, 4.602, 10.376], [7.972, 10.161, 11.432], [3.638, 7.288, 10.73], [8.875, 8.168, 7.633], [4.966, 9.235, 8.576], [0.256, 5.11, 7.952], [4.77, 6.128, 10.64], [10.421, 4.897, 12.84], [3.306, 9.262, 6.086], [0.573, 6.577, 10.41], [5.464, 0.098, 9.256], [8.444, 2.309, 6.139], [2.554, 6.654, 23.699], [2.496, 0.147, 20.069], [2.55, 1.405, 23.702], [2.617, 5.49, 20.122], [6.051, 9.094, 23.758], [3.87, 6.393, 17.798], [4.299, 1.444, 21.748], [9.267, 10.21, 15.186], [9.552, 5.283, 22.228], [4.302, 2.698, 23.332], [0.803, 7.946, 23.33], [7.918, 2.914, 16.919], [7.8, 7.947, 23.33], [4.179, 3.046, 19.267], [4.031, 7.192, 19.682], [10.097, 7.913, 19.185], [7.801, 1.447, 21.747], [0.802, 2.696, 23.331], [0.82, 9.593, 19.268], [2.552, 9.095, 23.762], [7.219, 0.907, 16.927], [0.803, 4.168, 21.942], [0.798, 1.446, 21.746], [2.552, 3.846, 23.76], [9.55, 6.651, 23.7], [7.799, 6.697, 21.745], [1.781, 9.618, 17.469], [0.786, 6.226, 19.575], [6.05, 6.654, 23.7], [9.552, 3.842, 23.753], [3.71, 3.905, 16.533], [2.554, 0.033, 22.233], [9.266, 6.007, 15.772], [6.051, 1.405, 23.702], [6.052, 5.283, 22.229], [3.253, 2.536, 13.985], [6.434, 4.04, 17.362], [8.81, 8.904, 16.753], [4.212, 1.141, 19.628], [7.801, 9.42, 21.942], [6.052, 0.034, 22.232], [9.552, 9.091, 23.753], [6.052, 3.845, 23.757], [8.089, 0.595, 19.212], [4.3, 6.695, 21.743], [7.517, 2.654, 14.742], [2.093, 7.884, 19.327], [8.581, 2.389, 18.666], [6.117, 0.503, 19.922], [4.301, 4.168, 21.943], [4.301, 7.945, 23.33], [9.664, 10.478, 20.204], [0.355, 5.232, 14.38], [7.802, 2.698, 23.331], [3.788, 1.983, 16.034], [7.035, 7.585, 13.912], [4.302, 9.418, 21.943], [1.044, 5.739, 17.55], [7.171, 4.2, 13.548], [4.785, 4.598, 18.249], [9.553, 0.033, 22.23], [0.806, 9.419, 21.943], [2.552, 5.283, 22.23], [7.801, 4.17, 21.941], [9.541, 4.047, 16.358], [7.565, 9.146, 18.415], [4.767, 8.809, 18.926], [6.945, 8.883, 15.627], [4.307, 0.874, 17.605], [9.552, 1.401, 23.703], [0.801, 6.694, 21.745], [4.859, 0.552, 14.93], [8.316, 6.865, 17.238], [7.217, 0.446, 14.627], [0.673, 0.278, 16.108], [0.034, 7.806, 16.114], [8.882, 4.512, 12.672], [0.596, 8.148, 13.907], [3.359, 5.175, 13.398], [1.439, 4.192, 16.103], [7.996, 6.972, 19.461], [7.378, 5.625, 14.883], [5.724, 9.741, 17.353], [1.73, 9.862, 14.578], [3.461, 7.657, 12.324], [2.446, 7.167, 14.764], [9.507, 5.467, 20.072], [5.766, 5.854, 19.683], [2.141, 7.58, 16.947], [9.846, 10.34, 17.793], [9.023, 7.371, 14.177], [3.25, 0.233, 13.297]]}, "structure_after_r2SCAN": {"cell_angstrom": [10.5, 10.5, 29.0], "elements": "O O O O Si O O Si O O O Si O O Si O O Si O O O O O O O O O O Si O Si O Si O O Si O Si O O O O Si O Si O O Si O O Si Si Si O O Si O O O O O Si Si O Si Si O Si Si Si O O O O O O O O O O Hf Hf Hf Hf Hf O Hf O O Hf Hf O O O O O O O O Hf O O O Hf Hf O Hf O O Hf Hf O Hf O O Hf O O O O O O Hf O O Hf Hf Hf O O Hf Hf Hf O Hf O O O O O O O O O O Y Tm O O Tm O Y Y O Tm O O O O O Tm O O Y", "tags": "01000010101100001000110010110110011101110110101010101000111111100011011021212121222121112212122222112212122111122221211112211211211122221111122111111111111111111111", "positions_angstrom": [[1.927, 1.31, 7.634], [7.278, 9.374, 12.588], [3.949, 4.829, 5.863], [0.362, 1.265, 5.514], [1.901, 1.433, 6.002], [4.692, 8.739, 5.379], [4.979, 7.107, 14.257], [2.369, 4.428, 5.993], [1.552, 2.468, 15.902], [0.579, 6.617, 7.437], [0.436, 6.346, 11.957], [3.557, 6.724, 13.656], [9.398, 4.539, 7.214], [5.057, 4.369, 8.064], [8.849, 8.543, 6.059], [2.846, 0.21, 5.487], [1.292, 9.22, 12.02], [0.757, 1.27, 8.751], [10.086, 7.746, 5.338], [2.122, 8.178, 5.858], [9.508, 0.089, 11.707], [6.739, 6.493, 12.12], [7.41, 8.107, 5.426], [7.438, 3.297, 8.44], [5.294, 2.509, 9.905], [5.612, 6.641, 6.673], [4.432, 8.405, 9.842], [2.136, 6.986, 10.042], [5.364, 5.053, 6.633], [0.69, 3.686, 12.261], [3.751, 3.691, 12.713], [6.166, 9.104, 7.497], [8.04, 3.655, 6.962], [2.999, 3.396, 11.268], [0.196, 5.236, 9.558], [8.516, 8.039, 9.214], [9.86, 1.13, 7.946], [0.57, 10.431, 11.292], [4.556, 0.592, 11.67], [0.888, 2.552, 9.755], [2.357, 2.89, 5.44], [8.031, 9.408, 9.914], [6.364, 6.161, 10.602], [6.804, 4.389, 6.152], [1.512, 2.766, 11.249], [1.598, 4.3, 7.449], [1.429, 1.238, 11.884], [5.981, 8.136, 6.19], [7.094, 1.02, 11.164], [1.528, 5.65, 5.238], [5.554, 1.047, 10.533], [9.491, 1.085, 6.359], [6.065, 3.69, 9.182], [8.904, 10.156, 5.907], [3.611, 9.394, 7.685], [0.962, 7.053, 5.92], [5.337, 3.77, 12.628], [9.922, 7.675, 9.963], [7.27, 7.004, 9.51], [0.824, 10.454, 9.693], [6.71, 4.616, 10.349], [7.973, 10.158, 11.345], [3.624, 7.262, 10.643], [8.875, 8.168, 7.633], [4.966, 9.235, 8.576], [0.256, 5.11, 7.952], [4.723, 6.086, 10.45], [10.408, 4.997, 12.778], [3.306, 9.262, 6.086], [0.58, 6.616, 10.351], [5.466, 0.107, 9.238], [8.444, 2.309, 6.139], [1.996, 7.03, 23.329], [2.0, 0.549, 19.733], [1.992, 1.781, 23.332], [2.014, 5.837, 19.765], [5.494, 9.47, 23.388], [3.129, 6.167, 17.426], [3.741, 1.82, 21.378], [8.963, 10.478, 14.91], [8.994, 5.659, 21.858], [3.744, 3.074, 22.962], [0.245, 8.322, 22.96], [7.718, 3.169, 16.619], [7.243, 8.323, 22.959], [3.93, 3.4, 18.863], [3.427, 7.248, 19.243], [9.572, 8.341, 18.738], [7.243, 1.823, 21.377], [0.244, 3.072, 22.96], [0.31, 10.018, 18.98], [1.995, 9.471, 23.391], [6.842, 1.18, 16.658], [0.246, 4.544, 21.572], [0.24, 1.822, 21.376], [1.994, 4.222, 23.389], [8.993, 7.027, 23.33], [7.241, 7.073, 21.375], [1.353, 10.168, 17.28], [0.205, 6.657, 19.185], [5.492, 7.03, 23.33], [8.994, 4.218, 23.383], [3.787, 3.966, 16.049], [1.996, 0.409, 21.863], [9.226, 6.188, 15.747], [5.494, 1.781, 23.332], [5.494, 5.659, 21.859], [3.26, 2.435, 13.634], [6.387, 4.486, 17.02], [8.55, 9.176, 16.552], [3.718, 1.51, 19.288], [7.244, 9.796, 21.572], [5.494, 0.41, 21.862], [8.995, 9.467, 23.383], [5.495, 4.221, 23.386], [7.508, 0.903, 18.86], [3.742, 7.071, 21.373], [7.401, 2.801, 14.458], [1.602, 8.252, 19.003], [8.054, 2.704, 18.474], [5.516, 0.661, 19.601], [3.744, 4.544, 21.572], [3.744, 8.321, 22.96], [9.089, 10.808, 19.846], [0.286, 5.422, 14.297], [7.244, 3.074, 22.96], [3.49, 2.073, 15.684], [6.942, 7.635, 13.849], [3.744, 9.794, 21.573], [0.456, 6.145, 17.207], [7.132, 4.365, 13.273], [4.63, 4.82, 17.77], [8.996, 0.409, 21.86], [0.248, 9.795, 21.573], [1.994, 5.659, 21.859], [7.244, 4.546, 21.571], [9.378, 4.212, 16.209], [7.073, 9.396, 18.089], [3.948, 8.584, 17.764], [6.75, 9.078, 15.342], [3.9, 1.063, 17.337], [8.994, 1.777, 23.332], [0.243, 7.07, 21.375], [4.617, 0.435, 14.826], [8.002, 7.144, 16.919], [6.972, 0.631, 14.328], [0.321, 0.689, 15.786], [-0.163, 8.212, 15.908], [8.89, 4.652, 12.451], [0.476, 8.198, 13.792], [3.228, 5.143, 13.321], [1.594, 4.709, 16.04], [7.438, 7.307, 19.085], [7.335, 5.696, 14.659], [5.297, 9.946, 16.867], [1.627, 9.945, 14.62], [3.471, 7.6, 12.229], [2.337, 7.219, 14.624], [8.963, 5.87, 19.707], [5.274, 6.21, 19.268], [1.987, 8.234, 16.692], [9.43, 10.771, 17.469], [8.931, 7.477, 14.015], [3.139, 0.06, 13.122]]}, "notes_on_the_results": {"known_limit": "Where our DFT code holds a lanthanide's 4f shell in the core, it uses pslibrary's PAW files with an added f projector. That projector was set by agreement with VASP, so a repeat in VASP isn't wholly independent. "}, "run_times": ["melt and quench of 2 cells with the learned potential PET-MAD, 64 runs (164 atoms): 2,358 to 5,002 s each on 4 vCPUs (AMD EPYC, Intel Xeon).", "r²SCAN relaxation in our DFT code, 128 runs (164 atoms): 153 to 1,364 s each on 16 vCPUs (AMD EPYC, Intel Xeon).", "HSE06 single point in our DFT code, 4 runs (164 atoms): 832 to 1,126 s each on 16 vCPUs (AMD EPYC, Intel Xeon)."]}